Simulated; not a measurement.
{"formula": "AgCoCr4Se8", "space_group": "F-43m", "property": "phonon spectrum", "method": {"name": "harmonic phonons by finite displacements in r²SCAN", "program": "The DFT code for the forces and phonopy 4.13 for the interpolation, with our own scripts for the force constants and sums", "known_error": "In our tests on crystals that r²SCAN makes magnetic metals, the highest optical frequency at Γ, without any longitudinal shift, was typically 4% from the measured one and at worst 19% (12 crystals), but it gave a stable ferromagnet (hcp Co) a large imaginary mode in two programs."}, "notes": ["The force constants are from frozen waves at 3 distinct wavevectors, on a superlattice that is at least 14 Å across.", "The electrons are smeared by 0.15 eV, which weakens any anomaly that comes from the Fermi surface.", "The sums over the modes are given whether or not the crystal survives to each temperature, and leave out anharmonicity, thermal expansion, the electrons' part and the spins' part.", "The forces are those of its calculated ferrimagnetic order at 0 K.", "The k-points can move a metal's low modes far: in our tests a denser mesh raised one by half in one metal, and made a large imaginary one real in another.", "An instability that the Fermi surface causes between the calculated wavevectors could be missed, as could a weak one to a uniform strain.", "The Debye temperature is that of a Debye spectrum with the same mean frequency, and can lie far from the usual one, which rests on the sound waves.", "The dispersion's lines are in the reciprocal axes of the conventional cell, and run from Γ up to the wave that doubles the primitive cell. A point with * is interpolated, which is least sure for the lowest branches, and can make a real mode imaginary.", "The remaining notes are on the crystal's structure and ground state.", "Without a U, r²SCAN can turn an insulating sulfide or selenide with moments into a metal, as r²SCAN did GaV₄S₈ in our tests, though most such metals had no gap in HSE06 either.", "r²SCAN can give a metal moments that are too large, or that the real one lacks, and can choose the wrong order."], "caution": "The crystal's structure or ground state is in some doubt; see the notes after the results.", "values": {"has_imaginary_modes": false, "highest_frequency_cm-1": 277, "optical_frequencies_at_gamma_cm-1": [78, 78, 78, 93, 93, 93, 109, 109, 109, 137, 137, 137, 141, 141, 143, 143, 164, 164, 164, 194, 197, 197, 197, 222, 222, 222, 223, 223, 223, 231, 231, 231, 250, 250, 250, 273, 273, 273, 277], "frequencies_at_zone_boundary_cm-1": {"L": [45, 45, 65, 65, 82, 85, 88, 88, 111, 116, 118, 118, 123, 130, 130, 143, 143, 143, 148, 148, 161, 161, 173, 187, 191, 191, 214, 220, 220, 226, 226, 229, 236, 242, 242, 245, 245, 259, 261, 261, 267, 270], "X": [52, 52, 71, 71, 87, 94, 94, 97, 107, 111, 114, 114, 118, 133, 141, 141, 141, 142, 144, 147, 159, 159, 176, 182, 189, 189, 220, 221, 221, 227, 227, 236, 238, 238, 242, 250, 253, 253, 259, 259, 262, 269]}, "dispersion_cm-1": {"(ζ, 0, 0)": {"ζ = 0": [0, 0, 0, 78, 78, 78, 93, 93, 93, 109, 109, 109, 137, 137, 137, 141, 141, 143, 143, 164, 164, 164, 194, 197, 197, 197, 222, 222, 222, 223, 223, 223, 231, 231, 231, 250, 250, 250, 273, 273, 273, 277], "ζ = 1/2*": [33, 33, 64, 76, 76, 82, 93, 93, 98, 105, 111, 111, 128, 141, 141, 141, 142, 145, 145, 156, 161, 161, 181, 190, 193, 193, 217, 221, 221, 223, 227, 230, 234, 235, 235, 250, 250, 251, 268, 268, 268, 273], "ζ = 1": [52, 52, 71, 71, 87, 94, 94, 97, 107, 111, 114, 114, 118, 133, 141, 141, 141, 142, 144, 147, 159, 159, 176, 182, 189, 189, 220, 221, 221, 227, 227, 236, 238, 238, 242, 250, 253, 253, 259, 259, 262, 269]}, "(ζ, ζ, 0)": {"ζ = 0": [0, 0, 0, 78, 78, 78, 93, 93, 93, 109, 109, 109, 137, 137, 137, 141, 141, 143, 143, 164, 164, 164, 194, 197, 197, 197, 222, 222, 222, 223, 223, 223, 231, 231, 231, 250, 250, 250, 273, 273, 273, 277], "ζ = 1/2*": [44, 48, 68, 72, 82, 86, 89, 93, 99, 103, 108, 123, 133, 133, 139, 142, 143, 145, 148, 150, 152, 162, 177, 186, 191, 191, 214, 220, 223, 226, 227, 229, 234, 238, 242, 245, 250, 256, 261, 263, 267, 270], "ζ = 1": [52, 52, 71, 71, 87, 94, 94, 97, 107, 111, 114, 114, 118, 133, 141, 141, 141, 142, 144, 147, 159, 159, 176, 182, 189, 189, 220, 221, 221, 227, 227, 236, 238, 238, 242, 250, 253, 253, 259, 259, 262, 269]}, "(ζ, ζ, ζ)": {"ζ = 0": [0, 0, 0, 78, 78, 78, 93, 93, 93, 109, 109, 109, 137, 137, 137, 141, 141, 143, 143, 164, 164, 164, 194, 197, 197, 197, 222, 222, 222, 223, 223, 223, 231, 231, 231, 250, 250, 250, 273, 273, 273, 277], "ζ = 1/4*": [27, 27, 58, 74, 74, 83, 89, 92, 92, 110, 110, 113, 134, 134, 141, 143, 143, 145, 145, 152, 163, 163, 184, 191, 194, 194, 215, 220, 220, 225, 225, 230, 232, 235, 235, 248, 248, 254, 268, 268, 271, 274], "ζ = 1/2": [45, 45, 65, 65, 82, 85, 88, 88, 111, 116, 118, 118, 123, 130, 130, 143, 143, 143, 148, 148, 161, 161, 173, 187, 191, 191, 214, 220, 220, 226, 226, 229, 236, 242, 242, 245, 245, 259, 261, 261, 267, 270]}}, "density_of_states": {"bin_width_cm-1": 20, "percent_of_modes": [0, 1, 4, 5, 10, 7, 8, 15, 4, 8, 3, 17, 10, 8]}, "mean_frequency_cm-1": 168, "mean_frequency_by_element_cm-1": {"Ag": 105, "Co": 173, "Cr": 211, "Se": 155}, "debye_temperature_of_the_mean_frequency_K": 323, "widest_gap_cm-1": 17, "branch_groups": [{"branches": 22, "range_cm-1": [0, 164], "kinetic_energy_percent": {"Se": 71, "Cr": 12, "Ag": 11}}, {"branches": 4, "range_cm-1": [173, 197], "kinetic_energy_percent": {"Se": 71, "Cr": 16, "Ag": 10}}, {"branches": 16, "range_cm-1": [214, 277], "kinetic_energy_percent": {"Cr": 55, "Se": 35}}], "zero_point_energy_meV_per_atom": 31.3, "vibrational_free_energy_meV_per_atom": {"50 K": 31, "100 K": 27, "200 K": 8, "298 K": -21, "600 K": -155, "1000 K": -392}, "vibrational_entropy_J_per_K_mol_atoms": {"50 K": 3.4, "100 K": 11.1, "200 K": 24.4, "298 K": 33.4, "600 K": 50.3, "1000 K": 62.9}, "isochoric_heat_capacity_J_per_K_mol_atoms": {"50 K": 6.9, "100 K": 15.6, "200 K": 21.8, "298 K": 23.4, "600 K": 24.6, "1000 K": 24.8}, "isochoric_specific_heat_at_298_K_J_per_g_K": 0.326, "mean_on_site_force_constant_N_per_m": {"Ag": 88, "Co": 116, "Cr": 149, "Se": 127}, "rms_displacement_along_one_axis_at_298_K_Å": {"Ag": 0.111, "Co": 0.092, "Cr": 0.091, "Se": 0.092}, "rms_displacement_along_one_axis_at_0_K_Å": {"Ag": 0.043, "Co": 0.045, "Cr": 0.044, "Se": 0.041}}, "structure": {"cell": {"a": 10.556}, "sites": [["Ag", "4a", 0, 0, 0], ["Co", "4c", 0.25, 0.25, 0.25], ["Cr", "16e", 0.6254, 0.6254, 0.6254], ["Se", "16e", 0.3821, 0.3821, 0.3821], ["Se", "16e", 0.8617, 0.8617, 0.8617]], "relaxed_in": "r²SCAN", "starting_structure": "a calculated one, made by putting other elements into a structure from the Materials Project or the Crystallography Open Database and relaxing it with the learned potential PET-OMat"}, "ground_state": {"method": "r²SCAN", "program": "dft", "energy_above_hull_meV_per_atom": 7, "magnetic_order": "ferrimagnetic"}, "notes_on_the_results": {"notes": ["The zone's boundary is listed only where a wave doubles the cell. The softest mode there has 62% of its kinetic energy on Se, 21% on Cr and 16% on Ag, and moves the atoms mostly across the wavevector.", "The remaining notes are on the crystal's structure and ground state.", "The Co ions lie on a symmetry axis and, by a rough count from the net moment, may have their d level partly filled, and no run started from a Jahn–Teller distortion that alternates from ion to ion. So r²SCAN could have missed a gap that needs such a distortion, or an order of the orbitals or charges.", "The ground state's Fermi level lies about 0.4 eV below a gap of about 0.4 eV, with 1 hole between them for every 14 atoms."]}, "run_times": {"this_property": ["r²SCAN single point (14 atoms, 128 k-points, spin-polarised): 64 s on 4 vCPUs (AMD EPYC).", "r²SCAN single point, 24 runs (spin-polarised): from 50 s (14 atoms, 128 k-points) to 3.4 min (28 atoms, 64 k-points) on 16 vCPUs (AMD EPYC), summing to 59 min.", "phonopy, phonon spectrum and thermal properties from given force constants (14 atoms): 2 s on 4 vCPUs (Intel Xeon).", "phonopy, phonon density of states from given force constants (14 atoms): 1 s on 4 vCPUs (Intel Xeon).", "phonopy, phonon dispersion from given force constants (14 atoms): 1 s on 4 vCPUs (Intel Xeon).", "Together these used 16 vCPU-hours."]}}